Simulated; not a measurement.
{"formula": "CsGaZrBr6", "space_group": "P-31c", "property": "refractive index and optical absorption", "method": {"name": "r²SCAN+rVV10 by independent particles, moved to HSE06's gap, without excitons, local fields, phonons or spin–orbit coupling", "program": "dft", "known_error": "In our tests on 54 crystals with direct gaps over 1.2 eV, it missed the refractive index measured below the gap by 3% on average, while Abbe numbers were about a quarter too high, and absorption near the edge was often only half the measured."}, "notes": ["The onsets share the error of HSE06's gap. In our tests on 31 oxides and halides of Zn, Cd, Ga, In, Ge, Sn or Sb, HSE06's gap was nearly always narrower than the measured one, by 0.55 eV on average.", "Coordinates of k are in the reciprocal axes of the conventional cell.", "The remaining notes are on the crystal's structure and ground state.", "The gap of a halide in r²SCAN+rVV10 is typically 25 to 35% too narrow, by our tests."], "caution": "Some of these results are doubtful; see the notes after them.", "values": {"refractive_index_at_long_wavelengths": 1.95, "electronic_permittivity": 3.8, "refractive_index_at_589_nm": 2.13, "refractive_index_at_589_nm_by_polarisation": {"across c": 2.23, "along c": 1.91}, "birefringence_at_long_wavelengths": 0.157, "birefringence_at_589_nm": 0.317, "abbe_number": 4.0, "onset_of_direct_absorption_at_1_per_μm_eV": 2.89, "onset_above_band_gap_eV": 0.02, "onset_of_direct_absorption_at_10_per_μm_eV": 2.89, "direct_absorption_at_589_nm_per_μm": 0, "efficiency_of_an_ideal_solar_cell_0.5_μm_thick_by_direct_absorption_percent": 3.8}, "structure": {"cell": {"a": 7.474, "c": 14.992}, "sites": [["Cs", "2b", 0, 0, 0], ["Ga", "2c", "1/3", "2/3", 0.25], ["Zr", "2d", "2/3", "1/3", 0.25], ["Br", "12i", 0.0379, 0.3876, 0.6482]], "relaxed_in": "r²SCAN+rVV10", "starting_structure": "a calculated one from the Alexandria database"}, "ground_state": {"method": "r²SCAN+rVV10", "program": "dft", "energy_above_hull_meV_per_atom": 92, "magnetic_order": "none"}, "notes_on_the_results": {"notes": ["Every transition is moved up by 0.57 eV, which makes the least direct gap 2.89 eV, as in HSE06. That is also its band gap, to within 0.02 eV.", "The transition across r²SCAN+rVV10's least direct gap, at a point near k = (0.2, 0.2, 0), is weak: its Kane energy 2|p|²/m is 0.61 eV, as a mean over polarisations (0.91 across c and 0.00 along c). Several states lie at each end, and the Kane energy is summed over those at one end. The first transition at that point whose mean Kane energy is 1 eV or more lies 0.11 eV higher. But absorption is strong just above that gap, so the transition across the least direct gap doesn't describe the edge.", "Some polarisation reaches 1 per μm at 2.89 eV, but from 3.30 to 4.14 eV none does, and only at 4.15 eV do they all. By axis, it is first reached at 2.89 eV across c and 4.15 eV along c. In between, the strongest absorption falls back to 0.00 per μm, at 3.57 eV.", "Up to 10 eV, the mean ε₂, smoothed by 0.1 eV, has 5 peaks, of which the lowest in energy and the most prominent are 8.0 at 3.0 eV, 4.5 at 4.8 eV, 3.5 at 5.8 eV and 5.4 at 7.4 eV.", "Sunlight (AM1.5G) offers 2.6 mA/cm² above the band gap of 2.87 eV, of which a film 500 nm thick on a mirror, with no reflection at its front, absorbs 1.6. With only the radiative loss of a perfect absorber with that gap, a film's efficiency would be 3.8%.", "Spin–orbit coupling, which is left out, narrows the band gap by 0.08 eV, and may move the onsets by as much.", "A weaker band lies below the main absorption, and the onset at 1 per μm may be either's."]}, "run_times": {"this_property": ["HSE06 single point with band energies (18 atoms, 18 k-points, bands at 5 k-points): 44 s on 32 vCPUs (Intel Xeon).", "r²SCAN+rVV10 single point with independent-particle optics (18 atoms, 32 k-points, 207 bands, k·p interpolation between the k-points): 2.0 min on 4 vCPUs (Intel Xeon).", "r²SCAN+rVV10 single point with independent-particle optics (18 atoms, 32 k-points, 1 k-point for the optics, 49 empty bands): 58 s on 4 vCPUs (Intel Xeon).", "Together these used 35 vCPU-minutes."]}}